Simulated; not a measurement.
{"material": "V₃B₂ on InGaP₂(001)", "family": "metallic compounds on III–V and II–VI semiconductors", "design": {"semiconductor": "InGaP2", "face": "(001)", "contact": "V3B2"}, "name": "V₃B₂ on InGaP₂(001)", "semiconductor": "InGaP2", "semiconductor_face": "(001)", "contact": "V3B2", "contact_structure": "relaxed from COD 1510850", "contact_space_group": "P4/mbm", "spin": "none, so any magnetic order is left out", "terminating_element": null, "segregated_element": null, "method": "Periodic cells of alternating semiconductor and contact, each with two interfaces and its own orientation of the contact, which takes the strain. The learned potential PET-MAD chose each cell's endings and arrangement. Our DFT code then relaxed all but the semiconductor's middle in r²SCAN (PAW, 480 eV). A barrier joins r²SCAN's Fermi level to the bulk's HSE06 band edges through the electrostatic potential in that middle, with spin–orbit coupling in the valence edge. It and the interface energy are means of the cell's two interfaces. The interface energy is against the bulk semiconductor and the strained contact, whose strain energy is the learned potential's, at the chemical potentials given, which are in the middle of any range that is left free, and against the pure element for any added atoms. That with no reservoir has each cell at the potentials that favour it least, of those that the two crystals allow with the difference between the two mixed elements held as given. A relaxation has settled once its forces are under 0.12 eV/Å and the next step promises under 0.03 eV, or once they are under 0.35 eV/Å and two steps have gained under 0.03 eV.", "check_against_measurements": {"summary": "This method failed its comparison with measurements on such contacts. Against 47 published barriers of cleanly laid contacts on III–V crystals, nearly all pure metals and two on an antimony-covered face, it was 0.30 eV off (root mean square), and 0.19 eV too low on average. The difference between two contacts on one crystal was 0.22 eV off, which is worse than the 0.17 eV of predicting none, though the difference between two semiconductors under one metal did beat that. These compounds, the ordered alloys and interface energies are unchecked. So these values are this method's, and aren't known to be a real contact's.", "properties": {}}, "notes": ["with one cell, the barrier is that of the arrangement found, and another search could give a different one", "every interface is clean and at 0 K; the search lets the outer 3 to 4 Å of each crystal mix, which for a reactive metal can take up most or all of the contact, as that may be only 11 Å thick", "the search is short and can miss the lowest arrangement, and the barriers have no image lowering or band bending", "the k-mesh is shifted to leave out the zone's centre, so states at a band's very edge aren't sampled; a negative barrier means that the Fermi level lies in the band, and its size is rough", "VASP supplied the band edges' small steps from the k-mesh to the true extrema, and the spin–orbit shift", "the two mixed elements' chemical potentials differ as the energies of formation of InP and GaP do, or as nearly as the contact allows", "InGaP₂ is an ordered crystal, which stands for the alloy with equal parts"], "caution": "Some of these results are doubtful; see the notes after them.", "electron_barrier_eV": 0.8, "hole_barrier_eV": 0.94, "hse06_band_gap_eV": 1.73, "interface_energy_J_per_m2": 0.46, "interface_energy_with_no_reservoir_J_per_m2": 1.3, "values_are": "means over the cells", "cells_without_a_result": 0, "barrier_standard_error_eV": 0.44, "barrier_standard_error_is": "from the difference between a cell's two interfaces", "chemical_potentials_against_the_elements_eV": {"In": -0.35, "Ga": -0.64, "P": -0.35, "V": -0.66, "B": -0.99}, "cells": [{"contact_face": "(001)", "contact_strains_percent": [-0.7, -0.7], "area_angstrom2": 64.1, "formula": "B32Ga16In16P36V56", "electron_barrier_eV": 0.8, "hole_barrier_eV": 0.94, "interface_energy_J_per_m2": 0.46, "rough_electron_barriers_at_the_semiconductors_upper_and_lower_faces_from_the_field_in_its_middle_eV": [0.36, 1.23], "k_mesh": [4, 4, 1], "largest_force_eV_per_angstrom": 0.06, "relaxation_settled": true, "thickest_mixed_layer_angstrom": 0.0, "contact_atoms": 88, "contact_atoms_over_3.6_angstrom_from_the_semiconductors": 48, "structure_from_the_learned_potential": {"lattice_angstrom": [[8.004, 0.0, 0.0], [0.0, 8.004, 0.0], [-2.005, 3.964, 37.343]], "species": ["V", "V", "V", "V", "V", "V", "V", "V", "B", "B", "B", "B", "V", "V", "V", "V", "B", "B", "B", "B", "V", "V", "V", "V", "V", "V", "V", "V", "P", "P", "P", "P", "In", "In", "In", "In", "P", "P", "P", "P", "Ga", "Ga", "Ga", "Ga", "P", "P", "P", "P", "In", "In", "In", "In", "P", "P", "P", "P", "Ga", "Ga", "Ga", "Ga", "P", "P", "P", "P", "In", "In", "In", "In", "P", "P", "P", "P", "Ga", "Ga", "Ga", "Ga", "P", "P", "P", "P", "In", "In", "In", "In", "P", "P", "P", "P", "Ga", "Ga", "Ga", "Ga", "P", "P", "P", "P", "V", "V", "V", "V", "V", "V", "V", "V", "V", "V", "V", "V", "B", "B", "B", "B", "B", "B", "B", "B", "V", "V", "V", "V", "V", "V", "V", "V", "B", "B", "B", "B", "B", "B", "V", "V", "V", "V", "B", "B", "V", "V", "V", "V", "V", "V", "V", "V", "B", "B", "B", "B", "B", "B", "V", "V", "V", "V", "B", "B"], "cartesian_positions_angstrom": [[0.575, 6.008, -15.522], [6.005, 4.584, -15.521], [4.577, 2.006, -15.522], [7.434, 2.008, -15.521], [3.432, 6.01, -15.521], [2.003, 0.582, -15.521], [6.007, 7.434, -15.521], [2.005, 3.432, -15.521], [6.005, 1.112, -14.003], [2.003, 6.904, -14.004], [2.003, 5.114, -14.003], [6.005, 2.902, -14.004], [4.004, 8.009, -14.012], [8.006, 4.007, -14.012], [8.006, 8.011, -14.011], [4.004, 4.008, -14.011], [1.114, 2.006, -13.994], [5.116, 6.008, -13.994], [6.897, 6.008, -13.994], [2.895, 2.006, -13.994], [3.39, 6.009, -12.558], [7.392, 2.007, -12.558], [4.616, 2.006, -12.558], [0.614, 6.008, -12.558], [6.008, 7.41, -12.524], [2.006, 3.408, -12.524], [6.007, 4.608, -12.523], [2.005, 0.606, -12.523], [4.006, 8.009, -11.484], [0.004, 4.007, -11.484], [4.006, 4.01, -11.482], [8.008, 8.012, -11.482], [2.002, 6.009, -10.001], [6.004, 2.007, -10.001], [1.998, 2.007, -9.984], [6.0, 6.009, -9.984], [0.002, 2.006, -8.331], [4.004, 6.008, -8.332], [3.999, 2.006, -8.333], [8.001, 6.008, -8.334], [0.002, 0.004, -7.024], [0.002, 4.007, -7.024], [4.004, 8.008, -7.025], [4.004, 4.007, -7.024], [6.005, -0.002, -5.715], [6.005, 4.004, -5.715], [2.004, 8.007, -5.715], [2.004, 3.999, -5.715], [6.003, 6.003, -4.164], [6.003, 2.001, -4.164], [2.001, 6.003, -4.164], [2.001, 2.001, -4.164], [8.004, 6.003, -2.616], [0.0, 2.001, -2.616], [4.002, 6.003, -2.616], [4.002, 2.001, -2.616], [0.0, 0.0, -1.308], [0.0, 4.002, -1.308], [4.002, 8.004, -1.308], [4.002, 4.002, -1.308], [6.003, 0.0, 0.0], [6.003, 4.002, 0.0], [2.001, 8.004, 0.0], [2.001, 4.002, 0.0], [6.003, 6.003, 1.549], [6.003, 2.001, 1.549], [2.001, 6.003, 1.549], [2.001, 2.001, 1.549], [8.004, 6.003, 3.098], [0.0, 2.001, 3.098], [4.002, 6.003, 3.098], [4.002, 2.001, 3.098], [0.0, 0.0, 4.406], [0.0, 4.002, 4.406], [4.002, 8.004, 4.406], [4.002, 4.002, 4.406], [6.003, -0.005, 5.722], [6.004, 3.996, 5.722], [2.002, 7.999, 5.722], [2.001, 3.997, 5.722], [6.007, 5.999, 7.257], [1.991, 5.998, 7.258], [2.005, 1.997, 7.257], [5.993, 1.996, 7.258], [8.001, 5.99, 8.824], [3.998, 1.987, 8.824], [8.001, 1.987, 8.838], [3.999, 5.989, 8.838], [3.999, 7.978, 10.123], [8.001, 3.976, 10.123], [4.002, 4.002, 10.125], [0.0, 0.0, 10.125], [6.003, 3.97, 11.66], [2.001, 7.972, 11.66], [6.0, 7.97, 11.66], [1.998, 3.968, 11.66], [0.0, 7.4, 12.82], [4.002, 3.398, 12.82], [0.001, 4.539, 12.82], [4.003, 0.537, 12.82], [2.571, 5.971, 12.827], [6.573, 1.969, 12.827], [5.43, 5.971, 12.827], [1.428, 1.969, 12.827], [6.002, 3.971, 14.257], [6.002, 7.972, 14.258], [2.0, 3.97, 14.258], [2.0, 7.973, 14.257], [0.891, 5.971, 14.252], [7.113, 5.97, 14.252], [3.111, 1.968, 14.252], [4.893, 1.969, 14.252], [8.002, 1.079, 14.255], [4.0, 5.081, 14.255], [4.0, 6.861, 14.255], [8.002, 2.859, 14.255], [5.428, 5.972, 15.782], [1.426, 1.97, 15.782], [-0.001, 7.399, 15.785], [2.572, 5.971, 15.782], [4.001, 3.397, 15.785], [6.574, 1.969, 15.782], [8.002, 4.544, 15.784], [4.0, 0.542, 15.784], [8.002, 2.859, 17.29], [4.0, 6.861, 17.29], [7.114, 5.972, 17.29], [3.112, 1.969, 17.29], [4.891, 1.969, 17.29], [0.889, 5.971, 17.29], [6.002, 3.971, 17.288], [2.0, 7.973, 17.288], [2.0, 3.97, 17.289], [6.002, 7.972, 17.289], [4.0, 5.082, 17.291], [8.002, 1.08, 17.291], [8.002, 4.543, 18.801], [4.0, 0.541, 18.801], [5.428, 5.972, 18.802], [1.426, 1.97, 18.802], [6.574, 1.968, 18.802], [2.572, 5.97, 18.802], [4.002, 3.397, 18.802], [8.004, 7.399, 18.802], [8.002, 2.859, 20.309], [4.0, 6.861, 20.309], [7.114, 5.971, 20.31], [3.112, 1.969, 20.31], [4.891, 1.969, 20.31], [0.889, 5.971, 20.31], [6.002, 3.971, 20.312], [2.0, 7.973, 20.312], [1.999, 3.969, 20.312], [6.001, 7.972, 20.312], [4.0, 5.082, 20.311], [8.002, 1.08, 20.311]]}, "structure_relaxed_in_r2scan": {"lattice_angstrom": [[8.004, 0.0, 0.0], [0.0, 8.004, 0.0], [-2.004, 3.961, 37.308]], "species": ["V", "V", "V", "V", "V", "V", "V", "V", "B", "B", "B", "B", "V", "V", "V", "V", "B", "B", "B", "B", "V", "V", "V", "V", "V", "V", "V", "V", "P", "P", "P", "P", "In", "In", "In", "In", "P", "P", "P", "P", "Ga", "Ga", "Ga", "Ga", "P", "P", "P", "P", "In", "In", "In", "In", "P", "P", "P", "P", "Ga", "Ga", "Ga", "Ga", "P", "P", "P", "P", "In", "In", "In", "In", "P", "P", "P", "P", "Ga", "Ga", "Ga", "Ga", "P", "P", "P", "P", "In", "In", "In", "In", "P", "P", "P", "P", "Ga", "Ga", "Ga", "Ga", "P", "P", "P", "P", "V", "V", "V", "V", "V", "V", "V", "V", "V", "V", "V", "V", "B", "B", "B", "B", "B", "B", "B", "B", "V", "V", "V", "V", "V", "V", "V", "V", "B", "B", "B", "B", "B", "B", "V", "V", "V", "V", "B", "B", "V", "V", "V", "V", "V", "V", "V", "V", "B", "B", "B", "B", "B", "B", "V", "V", "V", "V", "B", "B"], "cartesian_positions_angstrom": [[0.579, 6.01, -15.508], [6.005, 4.592, -15.509], [4.581, 2.008, -15.508], [7.429, 2.008, -15.508], [3.427, 6.01, -15.508], [2.003, 0.59, -15.509], [6.005, 7.428, -15.509], [2.003, 3.426, -15.509], [6.005, 1.118, -14.0], [2.003, 6.901, -14.0], [2.003, 5.12, -14.0], [6.005, 2.899, -14.0], [4.004, 8.011, -13.984], [8.006, 4.009, -13.984], [8.006, 8.011, -13.984], [4.004, 4.009, -13.984], [1.115, 2.008, -13.99], [5.117, 6.01, -13.99], [6.892, 6.01, -13.99], [2.89, 2.008, -13.99], [3.408, 6.01, -12.564], [7.41, 2.008, -12.564], [4.6, 2.008, -12.563], [0.598, 6.01, -12.563], [6.004, 7.421, -12.528], [2.002, 3.419, -12.528], [6.004, 4.6, -12.529], [2.002, 0.598, -12.529], [4.003, 8.011, -11.427], [0.001, 4.009, -11.427], [4.004, 4.009, -11.426], [8.006, 8.011, -11.426], [2.002, 6.008, -10.03], [6.004, 2.006, -10.03], [2.001, 2.007, -10.007], [6.003, 6.009, -10.007], [-0.006, 2.004, -8.353], [3.996, 6.006, -8.353], [4.009, 2.004, -8.353], [8.011, 6.006, -8.354], [0.001, 0.003, -7.036], [0.001, 4.005, -7.036], [4.003, 8.007, -7.036], [4.003, 4.005, -7.036], [6.004, -0.001, -5.71], [6.004, 4.004, -5.71], [2.002, 8.006, -5.71], [2.002, 4.001, -5.71], [6.003, 6.003, -4.164], [6.003, 2.001, -4.164], [2.001, 6.003, -4.164], [2.001, 2.001, -4.164], [8.004, 6.003, -2.616], [0.0, 2.001, -2.616], [4.002, 6.003, -2.616], [4.002, 2.001, -2.616], [0.0, 0.0, -1.308], [0.0, 4.002, -1.308], [4.002, 8.004, -1.308], [4.002, 4.002, -1.308], [6.003, 0.0, 0.0], [6.003, 4.002, 0.0], [2.001, 8.004, 0.0], [2.001, 4.002, 0.0], [6.003, 6.003, 1.549], [6.003, 2.001, 1.549], [2.001, 6.003, 1.549], [2.001, 2.001, 1.549], [8.004, 6.003, 3.098], [0.0, 2.001, 3.098], [4.002, 6.003, 3.098], [4.002, 2.001, 3.098], [0.0, 0.0, 4.406], [0.0, 4.002, 4.406], [4.002, 8.004, 4.406], [4.002, 4.002, 4.406], [6.002, -0.0, 5.725], [6.003, 4.001, 5.725], [2.001, 8.004, 5.725], [2.001, 4.002, 5.725], [6.022, 6.002, 7.271], [1.98, 6.002, 7.272], [2.02, 2.0, 7.272], [5.982, 2.0, 7.272], [8.002, 6.01, 8.86], [4.0, 2.008, 8.86], [8.003, 2.004, 8.834], [4.001, 6.006, 8.833], [4.0, 7.975, 10.151], [8.002, 3.973, 10.151], [4.002, 4.049, 10.16], [-0.0, 0.047, 10.16], [6.005, 3.964, 11.65], [2.003, 7.966, 11.65], [5.997, 7.965, 11.65], [1.995, 3.963, 11.65], [-0.002, 7.424, 12.827], [4.0, 3.422, 12.827], [-0.001, 4.512, 12.829], [4.001, 0.51, 12.829], [2.582, 5.967, 12.842], [6.585, 1.965, 12.842], [5.419, 5.967, 12.843], [1.417, 1.965, 12.843], [6.001, 3.967, 14.275], [6.002, 7.969, 14.275], [2.0, 3.967, 14.275], [1.999, 7.969, 14.275], [0.888, 5.968, 14.251], [7.113, 5.968, 14.251], [3.111, 1.966, 14.251], [4.89, 1.966, 14.251], [8.003, 1.08, 14.272], [4.0, 5.082, 14.272], [4.0, 6.854, 14.272], [8.002, 2.852, 14.272], [5.426, 5.969, 15.784], [1.424, 1.967, 15.784], [-0.002, 7.391, 15.786], [2.574, 5.969, 15.784], [4.0, 3.389, 15.786], [6.576, 1.967, 15.784], [8.003, 4.546, 15.786], [4.001, 0.544, 15.786], [8.003, 2.86, 17.291], [4.001, 6.862, 17.291], [7.111, 5.969, 17.291], [3.109, 1.967, 17.291], [4.892, 1.967, 17.291], [0.89, 5.969, 17.291], [6.002, 3.968, 17.279], [2.0, 7.97, 17.279], [1.999, 3.968, 17.279], [6.001, 7.97, 17.279], [4.0, 5.076, 17.291], [8.002, 1.074, 17.291], [8.003, 4.54, 18.792], [4.001, 0.538, 18.792], [5.433, 5.969, 18.796], [1.431, 1.967, 18.796], [6.57, 1.967, 18.796], [2.568, 5.969, 18.796], [4.0, 3.397, 18.792], [8.002, 7.399, 18.792], [8.003, 2.861, 20.296], [4.001, 6.863, 20.296], [7.111, 5.97, 20.295], [3.109, 1.968, 20.295], [4.891, 1.968, 20.295], [0.889, 5.97, 20.295], [6.002, 3.968, 20.308], [2.0, 7.97, 20.308], [2.0, 3.969, 20.308], [6.002, 7.971, 20.308], [4.0, 5.076, 20.296], [8.002, 1.074, 20.296]]}}], "notes_on_the_results": {"notes": ["in cell 1 the two interfaces together are rich in the semiconductor's anions, as the search could choose among a face's endings and add atoms; a real contact with fewer to draw on could have another barrier", "the search could add or remove atoms at the chemical potentials given, as if from a reservoir, and the interface energy includes what that gained; had the two crystals been their only source, with pure elements left over or the alloy's proportions shifted, the same cells would give 1.30 J/m², or less if those elements reacted in turn", "along (001) this ordered alloy is a stack of pure planes, and the search tried only three of each face's four endings, so which parent compound's layer meets the contact, and a surplus of up to a plane, may come from that limit or from only a slight preference"]}, "run_times": ["structure search with the learned potential PET-MAD, 5 runs (115 to 238 atoms): 578 to 1,513 s each on 16 vCPUs (AMD EPYC, Intel Xeon).", "r²SCAN relaxation in our DFT code (156 atoms): 153 s on 16 vCPUs (AMD EPYC).", "r²SCAN single point in our DFT code (156 atoms): 1,679 s on 16 vCPUs (Intel Xeon)."]}